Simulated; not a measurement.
{"step": "CH2NH* → CH2N* + H*", "face": "TiSi(210)", "about": "Part of a network of reactions for the thermal atomic layer deposition of TiSi on itself. The slab was cut from the crystal at rev-vdW-DF2's lattice (a = 6.520, b = 3.632, c = 4.994 Å), and is 8.2 Å thick, with its lowest 56% of atoms held and Si outermost. In rev-vdW-DF2 it had the lowest surface energy of 38 endings of 9 low-index faces that aren't polar, each in its smallest cell, at chemical potentials midway between those of the film's equilibria with its two neighbouring solids. In rev-vdW-DF2's tests of this slab with Cl, CO and an adatom, a finer k-mesh than the energies' moved an energy of adsorption by up to 0.005 eV (0.3%), a wider cell (where the site was the same) by 0.006 eV (0.4%), and more held layers by 0.03 eV (1.6%), where the percentages are of those energies' mean size.", "method": "Plane-wave PAW DFT in our DFT code. rev-vdW-DF2 made the structures and vibrations, from starts that learned potentials proposed, and r²SCAN+rVV10, optB88-vdW and RPBE are single points on those structures. optB88-vdW is close kin to rev-vdW-DF2, so their agreement shows little, and RPBE has no dispersion, so it binds large fragments too weakly. A star marks what is adsorbed. Each fragment is alone in its cell on a clean face, where a film that grows is crowded and rough. Energies are electronic, with no zero-point energy unless they say so. The slab is Ti32Si32, with its lowest 36 atoms held, in a cell of 0.97 nm² by 25 Å, with a dipole correction. Its k-mesh is 2×2 shifted for structures and 3×3 shifted for energies, which are extrapolated from a Gaussian smearing of 0.2 eV. Each energy had a search for lower electronic states. rev-vdW-DF2's also tested for a magnet, and the other methods have spin only where it found one. Wavenumbers are with the slab held still, so by the reduced mass the stretch of a bond to one of its atoms is too low, by up to about half where that atom is much the lighter. Reactants and products are each at their lowest found, and apart, from runs that aren't among those timed here. Free molecules and solids were relaxed in rev-vdW-DF2 too, in cells and meshes of their own, and each method has one cutoff for them and the slab. Atoms count as bonded within 1.22 times the sum of their covalent radii plus 0.1 Å, and hollows of different stacking aren't told apart.", "search": "The learned potential PET-MAD began 18 scans and 40 guesses with the bonds half made, and refined the lowest, which it also tried at 24 other places. Another learned potential climbed from 32 copies of the lowest tops. DFT tried 2 of the lowest paths, and a lower one may exist. Moves between sites and conformers are taken to be faster than the step. One calculator jumped between all these structures, which is the likely cause of any warning on its trajectory's energy.", "known_errors": ["Against 15 barriers of small molecules on Ru, Rh, Ir and NiAl, derived from measurements (three are those of functionals that match molecular beams, one of them RPBE), the mean absolute error was 0.41 eV (46% of the mean size) in rev-vdW-DF2, 0.50 (55%) in r²SCAN+rVV10, 0.35 (39%) in optB88-vdW and 0.16 (18%) in RPBE. On average rev-vdW-DF2 put the 7 from the gas 0.56 eV (77%) too low, the 5 splittings on the surface 0.29 eV (31%) too low and the 3 recombinations 0.28 eV (22%) too high. In rev-vdW-DF2, 29 differences between them of over 0.2 eV (0.87 on average) were 58% off, and 86% had the right sign. So rev-vdW-DF2 missed our pass mark (0.2 eV and 25%, with differences under 50% off and 85% right in sign). RPBE met it. Trends between faces are barely tested. No measured case had a halogen, a precursor or a large ligand, or was on Mo or a silicide.", "A random 162 steps were searched again on PET-MAD alone, about three times as hard and from another seed. In rev-vdW-DF2 its top was over 0.1 eV lower (about 14% of a typical barrier) in 24, and that much higher in 11. Only 10 of the lower ones were converged saddles that lead to the products, and those were at most 0.5 eV lower.", "As a test of the program alone, VASP made r²SCAN+rVV10 single points on the same structures for 1099 steps of smaller fragments without spin. Its barriers differed from our DFT code's by a mean 0.004 eV (0.6% of their mean size), and by at most 0.03."], "outcome": "The top is a saddle that was converged on DFT's forces, with a negative curvature along its mode. DFT relaxations from its two sides gave the structures before and after it. Those could stop at 0.05 eV/Å, so either may be a shelf and no true minimum.", "top_above_the_reactants_eV": {"rev-vdW-DF2": 0.82, "r²SCAN+rVV10": 0.89, "optB88-vdW": 0.79, "RPBE": 0.86, "range": "0.10 eV, 12% of their mean size (0.10 eV without RPBE)"}, "top_above_the_free_molecule_eV": {"rev-vdW-DF2": -0.87, "r²SCAN+rVV10": -0.87, "optB88-vdW": -0.81, "RPBE": 0.09, "range": "0.96 eV, 145% of their mean size (0.06 eV without RPBE)", "signs": "differ, but only by RPBE's"}, "reaction_energy_eV": {"rev-vdW-DF2": -0.32, "r²SCAN+rVV10": -0.33, "optB88-vdW": -0.39, "RPBE": -0.26, "range": "0.13 eV, 40% of their mean size (0.07 eV without RPBE)", "signs": "agree"}, "rates": {"about": "By transition-state theory, at kT/h over the highest in free energy of the top and the two sides, with no tunnelling, diffusion or count of equivalent paths. Where two fragments meet, a constant is per site, and is to be multiplied by both coverages. The adsorbate's atoms vibrate harmonically on a rigid slab, with imaginary modes and those under 50 cm⁻¹ raised to that, which understates the entropy of what is loosely bound.", "°C": [200, 300, 400], "forward": {"rev-vdW-DF2_zero_point_change_to_the_top_eV": -0.18, "rev-vdW-DF2_prefactor_over_the_top_at_300_°C_per_s": "1.4e+13", "log10_rate_constant_per_s": {"rev-vdW-DF2": [6.3, 7.5, 8.4], "r²SCAN+rVV10": [5.4, 6.9, 7.9], "optB88-vdW": [6.6, 7.8, 8.7], "RPBE": [5.9, 7.2, 8.2], "range": [1.2, 0.9, 0.8], "range_without_RPBE": [1.2, 0.9, 0.8]}}, "backward": {"rev-vdW-DF2_zero_point_change_to_the_top_eV": -0.04, "rev-vdW-DF2_prefactor_over_the_top_at_300_°C_per_s": "1.1e+13", "log10_rate_constant_per_s": {"rev-vdW-DF2": [1.3, 3.4, 4.9], "r²SCAN+rVV10": [0.4, 2.6, 4.2], "optB88-vdW": [0.9, 3.1, 4.6], "RPBE": [1.6, 3.6, 5.1], "range": [1.2, 1.0, 0.9], "range_without_RPBE": [0.9, 0.8, 0.7]}}, "from_the_gas": {"about": "Of an ideal gas that is trapped at every collision, and then either leaves or takes this step, on 15 sites a nm².", "collisions_per_site_and_s_at_10_Pa": [15000.0, 14000.0, 13000.0], "log10_chance_per_collision": {"rev-vdW-DF2": [0.0, 0.0, 0.0], "r²SCAN+rVV10": [0.0, 0.0, 0.0], "optB88-vdW": [0.0, 0.0, 0.0], "RPBE": [-4.4, -4.4, -4.3], "range": [4.4, 4.4, 4.3], "range_without_RPBE": [0.0, 0.0, 0.0]}}}, "in_rev-vdW-DF2": {"apart": {"CH2NH*": "C to 2 Ti; H to 1 Ti; N to 1 Si and 1 Ti", "CH2N*": "C to 1 Ti; N to 1 Si and 2 Ti", "H*": "H to 1 Si and 2 Ti"}, "along_the_path": {"before": {"eV_against_the_top_on_the_structures_mesh": -0.63, "parting_N4–H5_Å": 1.04, "bonded": "C to 1 Ti; N to 1 Si and 2 Ti"}, "top": {"eV_against_the_top_on_the_structures_mesh": 0.0, "parting_N4–H5_Å": 1.45, "bonded": "C to 1 Ti; N to 1 Si and 2 Ti; H to 1 Ti"}, "after": {"eV_against_the_top_on_the_structures_mesh": -1.13, "parting_N4–H5_Å": 2.51, "bonded": "C to 1 Ti; N to 1 Si and 2 Ti; H to 1 Si and 2 Ti"}}, "at_the_top": {"bonds_to_the_slab_Å": {"C1–Ti(s)": [2.24], "N4–Si(s)": [1.81], "N4–Ti(s)": [2.14, 2.21], "H5–Ti(s)": [1.85]}, "own_bonds_Å": {"C1–H2": 1.1, "C1–H3": 1.09, "C1–N4": 1.4}, "bader_charge_e": -1.39, "bader_charges_e": {"C1": 0.12, "H2": 0.03, "H3": 0.04, "N4": -1.54, "H5": -0.03}, "work_function_eV": {"clean": 4.59, "with_it": 4.43}, "d_band_centre_of_the_bonded_atoms_when_clean_eV": 1.05, "largest_move_of_a_slab_atom_Å": 0.26, "wavenumbers_cm-1": "1243i 191 246 365 424 489 572 634 792 1116 1167 1422 1441 2978 3076", "structure_Å": "C1 0.00 0.00 1.73; H2 -0.18 0.78 2.48; H3 -0.09 -1.03 2.08; N4 1.01 0.25 0.80; H5 2.40 -0.19 0.82; Ti(s) -0.90 0.33 -0.29; Ti(s) 1.86 -0.91 -0.80; Si(s) 1.20 1.88 0.04"}}, "notes": ["No barrier was sought between the gas and its adsorbed state."], "run_times": ["a search for a fragment's poses with the learned potential PET-MAD (69 atoms): 153 s on 16 vCPUs (Intel Xeon).", "a search for a step's saddles with the learned potential PET-MAD (69 atoms): 726 s on 16 vCPUs (AMD EPYC).", "rev-vdW-DF2 search for a saddle and its ends in our DFT code, with the learned potential PET-MAD choosing the steps (69 atoms): 336 s on 16 vCPUs (AMD EPYC).", "rev-vdW-DF2 relaxation of a slab in our DFT code (64 atoms): 52 s on 16 vCPUs (Intel Xeon).", "rev-vdW-DF2 single point on a slab in our DFT code, with a search for lower electronic states, 3 runs (64 to 69 atoms): 60 to 227 s each on 16 vCPUs (AMD EPYC, Intel Xeon).", "r²SCAN+rVV10 single point on a slab in our DFT code, with a search for lower electronic states, 2 runs (64 to 69 atoms): 169 to 346 s each on 16 vCPUs (Intel Xeon).", "optB88-vdW single point on a slab in our DFT code, with a search for lower electronic states, 2 runs (64 to 69 atoms): 55 to 72 s each on 16 vCPUs (Intel Xeon).", "RPBE single point on a slab in our DFT code, with a search for lower electronic states, 2 runs (64 to 69 atoms): 22 to 32 s each on 16 vCPUs (AMD EPYC, Intel Xeon).", "searches for saddles and their ends with a learned potential, and not DFT (69 atoms): 19 s on one shared H100.", "rev-vdW-DF2 force constants of an adsorbate by finite differences in our DFT code (69 atoms): 391 s on 16 vCPUs (Intel Xeon)."]}